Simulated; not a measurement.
{"guest": "Sb", "face": "Mo(100)", "about": "Sb in place of Mo, from the face inwards. That bears on whether it gathers at the face of a growing film of Mo, or is buried in it.", "method": "Plane-wave PAW DFT in VASP 6.6.1, with its usual datasets at 450 eV. rev-vdW-DF2 made the structures, from the proposals of the learned potential PET-MAD. RPBE, BEEF-vdW and r²SCAN+rVV10 are single points on those, with all lengths scaled to each one's own lattice. The face is an ideal one, in a small cell with no other defect, and energies are electronic unless they say otherwise. The slab is Mo56, 9.3 Å thick with its lowest 16 atoms held, in a cell of 0.79 nm² by 22.9 Å. Its k-mesh is 3×3 for structures and 4×4 shifted for energies, which are extrapolated from a Gaussian smearing of 0.2 eV, and have a dipole correction. The slab's runs have no spin, and each state was tested for a magnet from one start in rev-vdW-DF2. Against rev-vdW-DF2's, lengths are +0.9% in RPBE, +0.6% in BEEF-vdW, +0.0% in r²SCAN+rVV10. The guest is counted from SbH3 less 3/2 H2, in the gas, and the atom that it replaces from solid Mo.", "search": "One Mo atom was replaced in each of 4 of its planes. At each site, PET-MAD relaxed 32 starts up to 1.5 Å off the site, and DFT the lowest one or two that stayed within 2.4 Å of it and left the other atoms on theirs. Any structure in which whole planes of the film had slid was set aside, even if lower, since these values are for the unfaulted film. The guest may be lower between the atoms, on top of the face, or where a neighbour has filled the site, none of which is sought here, and nor is any barrier.", "known_errors": ["Our check against measurements, mostly quoted ones, had only lone atoms in pure metals, with no halogen and only two on a lattice site. It added the interstitials' zero-point energies. For the deepest H's energy against the enthalpy of solution in the bulk, in 14 cases (H), rev-vdW-DF2 was off by a mean 0.11 eV (24% of their mean size), and by 21% in the changes between them, which met our mark. The first figure is 42% in RPBE, 52% in BEEF-vdW and 23% in r²SCAN+rVV10. For the face's state against the deepest, beside the enthalpy of segregation, in 15 cases (C, S, Si and H), rev-vdW-DF2 was off by a mean 0.29 eV (23% of their mean size), and by 56% in the changes between them, which missed our mark. The first figure is 25% in RPBE, 25% in BEEF-vdW and 30% in r²SCAN+rVV10. Those on a lattice site were off by 0.70 eV (50%) and 0.75 eV (79%), against measurements that we had marked beforehand as weak.", "In random samples, the differences between a case's states and tops moved by a mean 0.01 eV (1% of their mean size) and at most 0.10 eV, in 174 cases, with two more k-points each way in rev-vdW-DF2. Lone atoms' formation energies then moved by a mean 0.01 eV (1% of their mean size) and at most 0.14 eV, in 171 cases. The Bader charges' grid wasn't tested.", "Our DFT code, a second code with its own datasets, differed on the energies between states and tops by a mean 0.02 eV (1% of their mean size) and at most 0.14 eV, in 122 cases, and in r²SCAN+rVV10 by a mean 0.02 eV (1% of their mean size) and at most 0.15 eV, in 122 cases. It didn't repeat the formation energies.", "On lattice sites, a larger slab moved those differences in rev-vdW-DF2 by a mean 0.11 eV (13% of their mean size) and at most 0.53 eV, in 18 cases, and the formation energies by a mean 0.09 eV (5% of their mean size) and at most 0.59 eV, in 20 cases.", "Between the atoms, a larger slab moved those differences in rev-vdW-DF2 by a mean 0.08 eV (4% of their mean size) and at most 0.37 eV, in 9 cases, and the formation energies by a mean 0.05 eV (4% of their mean size) and at most 0.20 eV, in 9 cases.", "With three times the starts, on the same potential, 1 of 119 states and 1 of 15 tops were new or over 0.05 eV lower."], "sites": [{"site_under_the_outermost_atoms_Å": 0.0, "the_guest_lies": "in the site", "formation_energy_eV": {"rev-vdW-DF2": -3.55, "RPBE": -2.95, "BEEF-vdW": -3.36, "r²SCAN+rVV10": -3.58, "range": "0.63 eV, 19% of their mean size", "signs": "agree"}, "energy_over_that_at_4.6_Å_eV": {"rev-vdW-DF2": -3.27, "RPBE": -3.15, "BEEF-vdW": -3.15, "r²SCAN+rVV10": -3.26, "range": "0.12 eV, 4% of their mean size", "signs": "agree"}, "in_rev-vdW-DF2": {"move_off_the_site_Å": 0.47, "height_over_the_clean_face's_outermost_atoms_Å": 0.41, "nearest_neighbours_Å": {"Mo": [2.93, 2.93, 2.93, 2.93, 3.2, 3.21, 3.21, 3.21, 3.41]}, "bader_charge_e": -0.37, "largest_move_of_a_film_atom_Å": 0.24, "it_and_its_neighbours_Å": "Sb 0.00 0.00 0.41; Mo 0.00 2.26 -1.44; Mo 2.26 0.00 -1.44; Mo -2.26 0.00 -1.44; Mo 0.00 -2.26 -1.44; Mo 2.24 -2.24 -0.04; Mo 2.24 2.24 -0.04; Mo -2.25 -2.25 -0.04; Mo -2.25 2.25 -0.04; Mo 0.00 0.00 -2.99"}}, {"site_under_the_outermost_atoms_Å": 1.4, "the_guest_lies": "in the site", "formation_energy_eV": {"rev-vdW-DF2": -0.83, "RPBE": -0.26, "BEEF-vdW": -0.67, "r²SCAN+rVV10": -0.77, "range": "0.57 eV, 90% of their mean size", "signs": "agree"}, "energy_over_that_at_4.6_Å_eV": {"rev-vdW-DF2": -0.54, "RPBE": -0.46, "BEEF-vdW": -0.45, "r²SCAN+rVV10": -0.45, "range": "0.09 eV, 19% of their mean size", "signs": "agree"}, "in_rev-vdW-DF2": {"move_off_the_site_Å": 0.59, "height_over_the_clean_face's_outermost_atoms_Å": -0.85, "nearest_neighbours_Å": {"Mo": [2.91, 2.91, 2.91, 2.91, 3.09, 3.09, 3.1, 3.1, 3.17, 3.17, 3.17, 3.17]}, "bader_charge_e": -0.43, "largest_move_of_a_film_atom_Å": 0.74, "it_and_its_neighbours_Å": "Sb 0.00 0.00 -0.85; Mo 0.01 -2.74 0.13; Mo -2.74 -0.02 0.13; Mo 2.74 -0.02 0.13; Mo 0.01 2.74 0.13; Mo 0.00 2.20 -3.02; Mo -2.20 -0.01 -3.02; Mo 2.21 0.00 -3.03; Mo 0.00 -2.21 -3.03; Mo -2.21 2.20 -1.40; Mo 2.21 2.20 -1.41; Mo -2.20 -2.21 -1.41; Mo 2.21 -2.21 -1.41"}}, {"site_under_the_outermost_atoms_Å": 3.0, "the_guest_lies": "in the site", "formation_energy_eV": {"rev-vdW-DF2": -0.77, "RPBE": -0.27, "BEEF-vdW": -0.69, "r²SCAN+rVV10": -0.79, "range": "0.52 eV, 83% of their mean size", "signs": "agree"}, "energy_over_that_at_4.6_Å_eV": {"rev-vdW-DF2": -0.48, "RPBE": -0.47, "BEEF-vdW": -0.48, "r²SCAN+rVV10": -0.47, "range": "0.01 eV, 2% of their mean size", "signs": "agree"}, "in_rev-vdW-DF2": {"move_off_the_site_Å": 0.02, "height_over_the_clean_face's_outermost_atoms_Å": -3.05, "nearest_neighbours_Å": {"Mo": [2.77, 2.77, 2.77, 2.78, 2.81, 2.82, 2.82, 2.83, 3.05, 3.13, 3.16, 3.16, 3.17, 3.17]}, "bader_charge_e": -0.29, "largest_move_of_a_film_atom_Å": 0.08, "it_and_its_neighbours_Å": "Sb 0.00 0.00 -3.05; Mo 2.28 0.00 -4.62; Mo 0.00 2.28 -4.62; Mo 0.00 -2.28 -4.62; Mo -2.29 0.00 -4.63; Mo -2.26 0.00 -1.38; Mo 0.00 -2.27 -1.38; Mo 0.00 2.27 -1.38; Mo 2.29 0.00 -1.38; Mo 0.17 0.00 -0.01; Mo 0.00 0.00 -6.18; Mo 2.23 2.23 -3.02; Mo 2.23 -2.23 -3.02; Mo -2.24 -2.24 -3.01; Mo -2.24 2.24 -3.01"}}, {"site_under_the_outermost_atoms_Å": 4.6, "the_guest_lies": "in the site", "formation_energy_eV": {"rev-vdW-DF2": -0.28, "RPBE": 0.2, "BEEF-vdW": -0.22, "r²SCAN+rVV10": -0.32, "range": "0.52 eV, 204% of their mean size", "signs": "differ"}, "in_rev-vdW-DF2": {"move_off_the_site_Å": 0.03, "height_over_the_clean_face's_outermost_atoms_Å": -4.57, "nearest_neighbours_Å": {"Mo": [2.78, 2.8, 2.8, 2.8, 2.8, 2.8, 2.8, 2.8, 3.14, 3.15, 3.15, 3.16, 3.16, 3.16]}, "bader_charge_e": -0.34, "largest_move_of_a_film_atom_Å": 0.09, "it_and_its_neighbours_Å": "Sb 0.00 0.00 -4.57; Mo -2.27 0.00 -2.96; Mo -0.01 -2.29 -2.97; Mo -0.01 2.29 -2.97; Mo 2.30 0.00 -2.97; Mo 0.00 2.27 -6.20; Mo -2.27 0.00 -6.20; Mo 0.00 -2.27 -6.20; Mo 2.28 0.00 -6.20; Mo 0.02 0.00 -1.43; Mo 2.23 -2.23 -4.59; Mo 2.23 2.23 -4.59; Mo 0.00 0.00 -7.73; Mo -2.24 2.23 -4.58; Mo -2.24 -2.23 -4.58"}}], "run_times": ["rev-vdW-DF2 single points on a crystal at several volumes in VASP (1 atoms): 353 s on 16 vCPUs (AMD EPYC).", "RPBE single points on a crystal at several volumes in VASP (1 atoms): 25 s on 16 vCPUs (AMD EPYC).", "BEEF-vdW single points on a crystal at several volumes in VASP (1 atoms): 420 s on 16 vCPUs (AMD EPYC).", "r²SCAN+rVV10 single points on a crystal at several volumes in VASP (1 atoms): 94 s on 16 vCPUs (AMD EPYC).", "a search with the learned potential PET-MAD, 5 runs (56 atoms): 55 to 98 s each on 16 vCPUs (AMD EPYC).", "rev-vdW-DF2 relaxation of a slab in VASP, with the learned potential PET-MAD choosing the steps, 6 runs (56 atoms): 1,603 to 3,651 s each on 16 vCPUs (AMD EPYC, Intel Xeon).", "rev-vdW-DF2 single point on a slab in VASP, with Bader's charges by critic2, 5 runs (56 atoms): 715 to 1,481 s each on 16 vCPUs (AMD EPYC, Intel Xeon).", "RPBE, BEEF-vdW and r²SCAN+rVV10 single points on a slab in VASP, 5 runs (56 atoms): 3,835 to 7,263 s each on 16 vCPUs (AMD EPYC, Intel Xeon).", "rev-vdW-DF2 test for spin in VASP, 5 runs (56 atoms): 2,600 to 21,057 s each on 16 vCPUs (AMD EPYC, Intel Xeon).", "rev-vdW-DF2 relaxation of a molecule, and its single points in four functionals, in VASP, 2 runs (2 to 4 atoms): 132 to 213 s each on 16 vCPUs (AMD EPYC)."]}